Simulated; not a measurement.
{"material": "amorphous SiO₂/largely crystalline HfO₂ with an oxide layer of 75% Tc and 25% Ba", "family": "dipole layers between amorphous silica and largely crystalline hafnia", "design": {"dopant": "Tc", "codopant": "Ba", "share": 25}, "added_cations_1e14_per_cm2": {"Ba": 1.81, "Tc": 5.44}, "method": "Learned potentials made this structure. NEP89 quenched the two films, and PET-MAD relaxed them, and then, with every mass set to 25 u, melted the middle of the stack at 5000 K, held it at 3200 K for 4.5 ps, cooled it to 1400 K in 9 ps and then to 100 K, and relaxed it. r²SCAN at 500 eV (PAW, Γ point, dipole correction) then relaxed it for up to 12 steps, towards 0.12 eV/Å. Atoms tagged 0 stayed where the potentials put them, and those tagged 2 moved as one body. The undoped stacks' and crystalline oxides' values were calculated beforehand in the DFT code, with the same PAW files. A threshold shift is the vacuum step of a blank, which is the same stack with a layer of HfO₂, less this stack's. In trials with Tc alone, no chain of bonds joined the silica to the hafnia in 8 of 11 cells. The shift of such a cell is that of two separate faces with the oxide between them, and not of a bonded gate stack.", "check_against_measurements": "This method missed its check: for six elements, differences between mean shifts were 0.32 V off, where 0.25 was allowed and predicting no change gives 0.44. That supports a large change's direction, and not its size. The other quantities are unchecked. No measured shift was compared for Ba. No measured shift was compared for Tc.", "limits": "There is no silicon channel, gate metal or fixed charge, and the layer was put at the interface by hand. The potentials have no explicit long-range electrostatics. PET-MAD's energies favour large dipoles more than r²SCAN's do, so it probably exaggerates differences between layers. The slab's free faces can set its gap. The melt's height is fixed by an assumed volume for each oxide, which the added thickness mostly repeats.", "note": "This is one small glass. Its step scatters from glass to glass by 0.6 to 1.2 V, depending on the layer, so only the mean of many is a prediction. A state's shares are as the DFT code divides it among the atoms, and another division would give other shares.", "zero_of_the_shifts": "The blank only adds HfO₂ to HfO₂, which should shift nothing, yet its vacuum step lies 0.26 ± 0.05 V from that of the stack with no layer, for an unknown cause. So the zero of these shifts is unsure by about that much, and those from the blank were mostly more negative than the measured ones.", "left_out_of_the_mean_because": "the gap was under 0.2 eV", "r2SCAN": {"vacuum_step_hafnia_less_silica_eV": -1.79, "slab_gap_eV": 0.077, "highest_filled_state_shares": {"Si": 0.06, "O": 0.94, "Hf": 0.0, "Tc": 0.0, "Ba": 0.0}, "lowest_empty_state_shares": {"Si": 0.0, "O": 0.48, "Hf": 0.01, "Tc": 0.51, "Ba": 0.0}, "threshold_shift_V": -0.043, "largest_force_left_eV_per_angstrom": 0.591, "dopants": {"Ba": {"effective_coordination_number": 6.29, "oxygen_bond_angstrom": 2.784, "share_of_its_oxygens_on_Si": 0.62, "share_of_its_oxygens_on_Hf": 0.0}, "Tc": {"effective_coordination_number": 3.74, "oxygen_bond_angstrom": 1.719, "share_of_its_oxygens_on_Si": 0.0, "share_of_its_oxygens_on_Hf": 0.35}}, "Si_O_Si_bridges": 46, "oxygens_on_one_Si": 4, "O_O_bonds": 0}, "structure_from_the_learned_potentials": {"cell_angstrom": [10.5, 10.5, 32.0], "elements": "Si O O O O Si O Si O O O O O O O O Si O O O O Si Si O Si Si Si Si O O O O O O O O O Si O O O Si Si O O O Si O Si Si Si Si O O Si O O O O O O O Si Si O O Si Si O Si O O Hf O O O Hf O O Hf O Hf Hf Hf O O O Hf Hf Hf O O O O O O O O O O O Hf O Hf Hf O O O Hf Hf O Hf O Hf O O O O O Hf Hf O O O O O Hf O O O O Hf Hf O Hf O O O O O O O Hf Hf Tc O O O Tc O O O O O Ba O Ba Tc O O O O O Tc O O O O O Tc O O Tc O O", "tags": "1111100110011010000000000111011101111111110010011001101101101011000000012121111111212112121212121221222211211111112122222122211122122111222212221111111111111111111111111111111", "positions_angstrom": [[1.417, 9.636, 11.626], [5.86, 3.636, 11.233], [7.995, 0.069, 13.052], [1.77, 8.051, 11.438], [4.076, 10.442, 10.549], [8.188, 0.898, 6.962], [1.486, 5.811, 5.313], [4.151, 10.398, 12.189], [10.236, 6.517, 11.892], [5.612, 6.841, 7.309], [10.018, 4.666, 8.572], [8.145, 3.334, 9.839], [7.588, 0.961, 15.387], [2.063, 1.444, 7.933], [8.63, 9.134, 10.645], [3.98, 1.221, 5.984], [5.26, 0.381, 6.555], [0.76, 6.857, 7.628], [5.217, 0.581, 8.155], [10.128, 4.132, 6.066], [8.543, 2.496, 7.288], [6.962, 6.324, 8.108], [1.515, 7.2, 6.222], [6.756, 0.891, 6.15], [4.861, 9.972, 9.263], [1.283, 6.496, 11.41], [9.448, 2.467, 10.364], [7.933, 1.536, 13.967], [9.312, 0.175, 5.987], [2.627, 3.15, 11.116], [7.824, 5.346, 11.612], [2.366, 5.627, 12.309], [3.102, 7.544, 6.436], [10.459, 9.881, 12.306], [4.758, 1.355, 12.558], [2.556, 10.289, 12.566], [6.242, 9.354, 9.853], [10.248, 3.458, 13.139], [1.38, 10.362, 10.175], [10.424, 1.86, 9.224], [6.501, 5.459, 9.434], [5.377, 2.833, 12.603], [1.259, 4.335, 6.026], [4.125, 8.691, 8.57], [1.429, 5.878, 9.916], [7.865, 5.227, 7.242], [2.407, 1.551, 6.302], [7.965, 7.132, 13.415], [8.883, 6.038, 12.706], [0.943, 5.465, 8.449], [9.067, 4.085, 7.321], [7.735, 9.162, 9.29], [6.793, 2.621, 13.406], [0.387, 9.993, 7.852], [8.977, 10.266, 11.78], [9.417, 2.217, 13.776], [1.448, 0.438, 5.606], [8.794, 1.165, 11.018], [4.159, 3.83, 13.195], [7.754, 7.709, 8.54], [10.163, 3.35, 11.502], [8.077, 10.421, 8.307], [7.124, 4.384, 10.522], [2.6, 3.946, 12.458], [0.643, 8.482, 5.669], [5.111, 9.277, 6.23], [0.287, 9.986, 6.228], [4.492, 8.036, 7.114], [2.027, 2.975, 5.569], [0.948, 0.635, 8.853], [1.867, 4.512, 7.529], [9.473, 4.809, 13.616], [8.409, 9.702, 25.149], [8.706, 4.431, 21.131], [4.528, 9.696, 26.635], [7.964, 8.178, 17.342], [10.042, 0.925, 22.584], [7.245, 2.755, 19.17], [8.822, 7.817, 20.92], [2.199, 6.212, 21.289], [5.92, 9.739, 22.861], [4.881, 7.95, 22.593], [0.574, 0.941, 26.246], [2.256, 9.583, 21.314], [7.294, 0.954, 24.866], [6.225, 4.477, 21.044], [1.014, 7.923, 21.026], [5.826, 0.948, 26.259], [7.401, 6.132, 21.399], [3.166, 6.187, 25.155], [6.34, 7.986, 21.068], [1.719, 9.689, 26.673], [3.419, 6.168, 22.99], [4.528, 6.19, 26.637], [0.718, 6.18, 22.788], [1.721, 6.186, 26.674], [0.718, 9.754, 22.728], [6.974, 6.202, 26.687], [1.723, 2.687, 26.673], [8.694, 6.242, 22.999], [4.578, 4.446, 24.672], [0.576, 7.939, 26.25], [4.574, 0.944, 24.674], [0.575, 4.439, 26.249], [2.305, 2.873, 21.126], [9.582, 1.916, 18.574], [4.531, 2.698, 26.628], [1.017, 4.518, 20.952], [7.364, 2.758, 21.327], [10.127, 7.906, 22.528], [4.507, 2.407, 18.74], [4.747, 0.972, 22.538], [0.626, 0.5, 20.495], [10.131, 4.416, 22.499], [9.821, 0.953, 24.662], [3.432, 9.685, 23.016], [9.826, 7.947, 24.666], [4.578, 7.938, 24.677], [9.778, 9.702, 26.62], [5.825, 4.449, 26.261], [8.412, 6.202, 25.155], [5.961, 6.199, 22.853], [7.296, 7.95, 24.869], [6.974, 2.7, 26.681], [6.971, 9.7, 26.678], [8.659, 9.668, 22.945], [4.821, 4.463, 22.562], [5.937, 2.691, 22.79], [2.047, 0.939, 24.858], [9.78, 6.197, 26.628], [8.699, 2.65, 23.005], [8.41, 2.703, 25.15], [3.164, 9.69, 25.156], [3.535, 7.946, 21.123], [7.324, 9.753, 21.392], [2.933, 5.812, 16.076], [9.823, 4.45, 24.666], [2.052, 7.937, 24.865], [7.296, 4.456, 24.871], [2.048, 4.438, 24.86], [0.738, 2.541, 22.436], [9.782, 2.698, 26.622], [5.827, 7.946, 26.264], [3.164, 2.69, 25.151], [6.042, 2.195, 18.027], [8.726, 1.0, 21.013], [0.077, 10.037, 18.017], [2.485, 9.424, 19.182], [2.4, 2.137, 17.337], [4.867, 5.303, 17.845], [1.769, 8.157, 16.845], [1.96, 2.55, 18.996], [3.514, 4.486, 20.999], [3.22, 0.96, 21.128], [5.413, 6.749, 12.418], [5.425, 5.583, 15.149], [6.834, 9.154, 15.028], [8.625, 7.714, 18.837], [10.173, 7.2, 18.517], [0.951, 2.097, 16.514], [6.228, 0.545, 17.714], [3.051, 0.602, 17.176], [4.974, 9.192, 12.856], [9.838, 0.419, 19.239], [6.19, 0.921, 21.016], [3.42, 3.244, 16.337], [7.671, 6.318, 19.213], [1.348, 3.512, 13.488], [8.412, 9.661, 19.378], [2.778, 8.025, 18.17], [4.374, 8.063, 17.597], [3.415, 2.761, 22.955], [4.345, 4.928, 16.297], [6.0, 3.155, 16.598], [2.451, 6.555, 19.068]]}, "structure_after_r2SCAN": {"cell_angstrom": [10.5, 10.5, 32.0], "elements": "Si O O O O Si O Si O O O O O O O O Si O O O O Si Si O Si Si Si Si O O O O O O O O O Si O O O Si Si O O O Si O Si Si Si Si O O Si O O O O O O O Si Si O O Si Si O Si O O Hf O O O Hf O O Hf O Hf Hf Hf O O O Hf Hf Hf O O O O O O O O O O O Hf O Hf Hf O O O Hf Hf O Hf O Hf O O O O O Hf Hf O O O O O Hf O O O O Hf Hf O Hf O O O O O O O Hf Hf Tc O O O Tc O O O O O Ba O Ba Tc O O O O O Tc O O O O O Tc O O Tc O O", "tags": "1111100110011010000000000111011101111111110010011001101101101011000000012121111111212112121212121221222211211111112122222122211122122111222212221111111111111111111111111111111", "positions_angstrom": [[1.431, 9.626, 11.615], [5.83, 3.693, 11.195], [8.049, 0.069, 13.117], [1.818, 8.058, 11.378], [4.089, 10.493, 10.537], [8.188, 0.898, 6.962], [1.486, 5.811, 5.313], [4.137, 10.438, 12.174], [10.278, 6.53, 11.815], [5.612, 6.841, 7.309], [10.018, 4.666, 8.572], [8.119, 3.284, 9.828], [7.524, 1.163, 15.385], [2.063, 1.444, 7.933], [8.606, 9.142, 10.661], [3.98, 1.221, 5.984], [5.26, 0.381, 6.555], [0.76, 6.857, 7.628], [5.217, 0.581, 8.155], [10.128, 4.132, 6.066], [8.543, 2.496, 7.288], [6.962, 6.324, 8.108], [1.515, 7.2, 6.222], [6.756, 0.891, 6.15], [4.861, 9.972, 9.263], [1.328, 6.506, 11.374], [9.44, 2.45, 10.355], [7.952, 1.592, 13.912], [9.312, 0.175, 5.987], [3.073, 3.15, 11.228], [7.894, 5.322, 11.545], [2.396, 5.638, 12.276], [3.102, 7.544, 6.436], [10.477, 9.836, 12.307], [4.736, 1.369, 12.628], [2.558, 10.28, 12.565], [6.233, 9.326, 9.855], [10.266, 3.494, 13.082], [1.39, 10.385, 10.183], [10.408, 1.848, 9.208], [6.509, 5.474, 9.436], [5.366, 2.84, 12.525], [1.259, 4.335, 6.026], [4.125, 8.691, 8.57], [1.488, 5.852, 9.897], [7.865, 5.227, 7.242], [2.407, 1.551, 6.302], [8.005, 7.227, 13.224], [8.92, 6.073, 12.623], [0.943, 5.465, 8.449], [9.067, 4.085, 7.321], [7.737, 9.166, 9.287], [6.855, 2.594, 13.198], [0.387, 9.993, 7.852], [8.994, 10.247, 11.811], [9.436, 2.25, 13.718], [1.448, 0.438, 5.606], [8.83, 1.152, 11.056], [4.254, 3.876, 13.346], [7.754, 7.709, 8.54], [10.19, 3.366, 11.446], [8.077, 10.421, 8.307], [7.132, 4.373, 10.499], [2.669, 3.994, 12.454], [0.643, 8.482, 5.669], [5.111, 9.277, 6.23], [0.287, 9.986, 6.228], [4.492, 8.036, 7.114], [2.027, 2.975, 5.569], [0.948, 0.635, 8.853], [1.867, 4.512, 7.529], [9.514, 4.858, 13.56], [8.44, 9.654, 24.192], [8.744, 4.365, 20.139], [4.559, 9.647, 25.678], [8.565, 8.073, 16.409], [10.057, 0.868, 21.62], [7.182, 2.545, 18.101], [8.973, 7.623, 19.922], [2.251, 6.169, 20.365], [5.964, 9.702, 21.911], [4.944, 7.906, 21.642], [0.605, 0.893, 25.289], [2.31, 9.543, 20.358], [7.325, 0.905, 23.909], [6.26, 4.414, 20.054], [1.084, 7.883, 20.094], [5.856, 0.9, 25.302], [7.435, 6.061, 20.42], [3.197, 6.138, 24.198], [6.446, 7.936, 20.133], [1.75, 9.64, 25.716], [3.473, 6.145, 22.046], [4.559, 6.142, 25.68], [0.761, 6.147, 21.877], [1.752, 6.138, 25.717], [0.764, 9.716, 21.792], [7.004, 6.154, 25.73], [1.754, 2.639, 25.716], [8.725, 6.178, 22.032], [4.609, 4.398, 23.714], [0.607, 7.891, 25.293], [4.605, 0.895, 23.717], [0.606, 4.39, 25.292], [2.331, 2.85, 20.212], [9.56, 1.787, 17.643], [4.562, 2.65, 25.671], [1.053, 4.508, 20.058], [7.387, 2.702, 20.32], [10.199, 7.856, 21.598], [4.54, 2.447, 17.925], [4.769, 0.93, 21.589], [0.62, 0.359, 19.541], [10.144, 4.377, 21.544], [9.852, 0.905, 23.705], [3.475, 9.635, 22.066], [9.856, 7.899, 23.709], [4.609, 7.89, 23.72], [9.809, 9.654, 25.663], [5.856, 4.4, 25.304], [8.442, 6.154, 24.198], [6.012, 6.137, 21.881], [7.327, 7.902, 23.912], [7.005, 2.651, 25.724], [7.002, 9.652, 25.722], [8.694, 9.602, 21.956], [4.874, 4.408, 21.607], [5.985, 2.642, 21.81], [2.078, 0.89, 23.901], [9.811, 6.148, 25.671], [8.711, 2.595, 22.03], [8.44, 2.655, 24.194], [3.195, 9.641, 24.199], [3.617, 7.928, 20.168], [7.337, 9.744, 20.422], [3.968, 6.228, 14.623], [9.854, 4.402, 23.708], [2.083, 7.889, 23.908], [7.327, 4.407, 23.914], [2.079, 4.39, 23.903], [0.744, 2.48, 21.476], [9.813, 2.65, 25.665], [5.858, 7.898, 25.307], [3.195, 2.642, 24.194], [5.909, 1.986, 17.034], [8.737, 0.945, 20.032], [0.132, 9.934, 17.04], [2.547, 9.375, 18.196], [2.223, 2.517, 16.468], [5.26, 5.242, 16.799], [2.086, 7.962, 15.878], [1.899, 2.568, 18.222], [3.553, 4.452, 20.078], [3.236, 0.921, 20.198], [5.552, 6.917, 12.06], [6.404, 5.219, 14.335], [6.609, 9.229, 14.931], [8.875, 7.459, 17.956], [10.354, 6.729, 17.771], [0.7, 2.609, 15.799], [5.74, 0.277, 16.993], [2.913, 1.044, 15.998], [5.009, 9.247, 12.798], [9.867, 0.285, 18.261], [6.191, 0.87, 20.058], [3.142, 3.871, 15.859], [7.666, 6.251, 18.173], [1.376, 3.526, 13.38], [8.489, 9.506, 18.453], [2.991, 7.95, 17.277], [4.634, 8.044, 16.839], [3.467, 2.711, 22.029], [4.945, 4.939, 15.173], [5.587, 2.912, 15.569], [2.62, 6.493, 18.174]]}, "run_times": ["melt and quench of 2 cells with the learned potential PET-MAD, 64 runs (175 atoms): 2,248 to 10,662 s each on 4 vCPUs (AMD EPYC, Intel Xeon).", "r²SCAN relaxation, 127 runs (175 atoms): 218 to 2,602 s each on 16 vCPUs (AMD EPYC, Intel Xeon).", "HSE06 single point, 2 runs (175 atoms): 895 to 1,028 s each on 16 vCPUs (AMD EPYC)."]}